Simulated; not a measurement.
{"formula": "CsGa3", "space_group": "I-4m2", "property": "band gap", "method": {"name": "HSE06, without phonons or spin–orbit coupling, but for the values that name the coupling", "program": "dft"}, "notes": ["HSE06's band edges were sought on its k-mesh, at points where the ground state's bands lie at or near their edges, and where its own levels pointed to a narrower gap. So a place that symmetry doesn't fix is usually taken from those bands, and is only rough.", "Coordinates of k are in the reciprocal axes of the conventional cell."], "structure": {"cell": {"a": 6.396, "c": 15.265}, "sites": [["Cs", "2a", 0, 0, 0], ["Cs", "4f", 0, 0.5, 0.1274], ["Ga", "2b", 0, 0, 0.5], ["Ga", "8i", 0.2091, 0, 0.2253], ["Ga", "8i", 0.3077, 0, 0.389]], "relaxed_in": "r²SCAN", "starting_structure": "a calculated one from the Materials Project"}, "values": {"band_gap_eV": 0.47, "gap_type": "indirect", "valence_top_at": "near k = (0.38, 0, 1)", "conduction_bottom_at": "zone-boundary point k = (0, 0, 1)", "least_direct_gap_eV": 0.72, "least_direct_gap_at": "near k = (0.38, 0.38, 1)", "band_gap_with_spin_orbit_eV": 0.45}, "ground_state": {"method": "r²SCAN", "program": "dft", "energy_above_hull_meV_per_atom": 0, "band_gap_eV": 0.32, "magnetic_order": "none"}, "notes_on_the_results": {"notes": ["The gap with spin–orbit coupling is HSE06's, less the 0.02 eV that the coupling takes from the gap in r²SCAN on this structure."], "on_the_method": {"known_error": "In our tests on 27 semiconductors to which it gave under 1 eV, HSE06 missed the measured gap by 0.2 eV on average."}}, "run_times": {"this_property": ["HSE06 single point with band energies (12 atoms, 75 k-points, bands at 9 k-points): 80 s on 16 vCPUs (AMD EPYC).", "r²SCAN+SOC single point with band energies (12 atoms, 75 k-points, with a search for the band edges over many further k-points): 50 s on 16 vCPUs (AMD EPYC).", "Together these used 35 vCPU-minutes.", "Of these, the runs added for a study of the band edges with spin–orbit coupling (methods run: r²SCAN+SOC) used 13 vCPU-minutes.", "A calculation may also rest on runs that weren't added for it."]}}